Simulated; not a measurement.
{"formula": "La6AgAl2", "space_group": "Immm", "property": "relaxed structure and formation energy", "method": {"name": "r²SCAN", "program": "dft", "known_error": "On alloys and other crystals with few anions or none in our tests, it missed measured formation enthalpies by 0.05 eV per atom and volumes by 1.5% on average. Its competing phases and elements may have used any of our builds. Put on one zero, their energies agreed within 0.13 meV per atom in nine of ten, but about one magnetic run in fifty ended in another state."}, "notes": ["A learned potential took the relaxation's first steps, and DFT finished it. No distortion of lower symmetry was looked for, except any that an order of spins or orbitals brings, so the crystal may be unstable against one.", "The hull is built from a list of measured and predicted phases of these elements, in the same method. Most of those were relaxed by a learned potential and then loosely by DFT, which in a few left the potential's cell as it was.", "In our tests the cohesive energies of 22 transition metals missed by 0.4 eV per atom on average, and a compound carries its elements' errors in proportion.", "The states at the Fermi level are averaged over about 0.1 eV.", "A label such as La1 counts that element's sites, in the structure's order.", "The formation energy is relative to double hcp La, fcc Ag and fcc Al.", "Our list of phases has no other structure of this formula, so none was compared."], "values": {"formation_energy_eV_per_atom": -0.205, "energy_above_hull_meV_per_atom": 79, "cohesive_energy_eV_per_atom": 3.94, "band_gap_eV": 0.0, "states_at_fermi_level_per_eV_per_atom": 1.05, "unenhanced_sommerfeld_coefficient_mJ_per_K2_per_mol_of_atoms": 2.48, "density_g_per_cm3": 5.71, "volume_Å3_per_atom": 32.14, "magnetic_order": "none", "dimensions_of_bonding": 3, "is_polar": false, "nearest_neighbours_Å": {"Al–Al": 2.62, "La–Al": 3.15, "La–Ag": 3.28}, "neighbours": {"La1": "3 Al (1 at 3.15 and 2 at 3.22 Å), 1 Ag at 3.57 Å and 9 La at 3.70 to 3.96 Å", "La2": "2 Ag at 3.28 and 3.41 Å, 2 Al at 3.28 and 3.37 Å and 9 La at 3.70 to 3.96 Å", "La3": "2 Ag at 3.29 and 4.14 Å, 3 Al (2 at 3.30 and 1 at 3.40 Å) and 9 La at 3.49 to 3.96 Å", "Ag1": "8 La (4 at 3.29 and 4 at 3.41 Å)", "Ag2": "12 La (4 at 3.28, 4 at 3.57 and 4 at 4.14 Å) [distorted icosahedron]", "Al1 and Al2": "1 Al at 2.62 to 2.77 Å and 8 La at 3.15 to 3.40 Å"}, "shortest_distances_of_other_pairs_Å": {"Ag–Al": 3.68}, "lowest_mixture_of_other_formulas": [{"formula": "La3Al", "space_group": "P6_3/mmc", "share_of_atoms": 0.667, "formation_energy_eV_per_atom": -0.259, "structure_is_from": "the Materials Project"}, {"formula": "LaAg", "space_group": "Pnma", "share_of_atoms": 0.222, "formation_energy_eV_per_atom": -0.268, "structure_is_by_analogy": true}, {"formula": "LaAl", "space_group": "Cmcm", "share_of_atoms": 0.111, "formation_energy_eV_per_atom": -0.466, "structure_is_from": "the Materials Project"}], "energy_above_that_mixture_meV_per_atom": 79}, "structure": {"cell": {"a": 10.13, "b": 10.536, "c": 10.84}, "sites": [["La", "8l", 0, 0.2891, 0.3275], ["La", "8m", 0.1937, 0, 0.2578], ["La", "8n", 0.1724, 0.265, 0], ["Ag", "2a", 0, 0, 0], ["Ag", "2c", 0.5, 0.5, 0], ["Al", "4e", 0.3635, 0, 0], ["Al", "4j", 0.5, 0, 0.379]], "relaxed_in": "r²SCAN", "before_relaxation": {"source": "a calculated one from the Alexandria database", "space_group": "Immm", "cell": {"a": 10.063, "b": 10.505, "c": 10.817}, "sites": [["La", "8l", 0, 0.2872, 0.3268], ["La", "8m", 0.1949, 0, 0.2559], ["La", "8n", 0.1759, 0.2671, 0], ["Ag", "2a", 0, 0, 0], ["Ag", "2c", 0.5, 0.5, 0], ["Al", "4e", 0.3629, 0, 0], ["Al", "4j", 0.5, 0, 0.3781]]}}, "notes_on_the_results": {"notes": ["No lower state came from starting with parallel or opposed spins."]}, "run_times": {"relaxation_and_ground_state": ["The learned potential PET-MAD, first guess at the structure, which DFT may not use (18 atoms): 11 s on 4 vCPUs (Intel Xeon).", "r²SCAN single point, 3 runs (18 atoms): from 26 s (72 k-points, light settings) to 99 s (3×3×3 k-mesh, spin-polarised) on 4 vCPUs, summing to 2.5 min.", "r²SCAN single point, 15 runs: from 17 s to 4.3 min (both of those: 18 atoms, 72 k-points, spin-polarised, light settings) on 16 vCPUs, summing to 19 min.", "r²SCAN relaxation (18 atoms, 72 k-points, 6 steps): 26 s on 16 vCPUs (Intel Xeon).", "r²SCAN single point with band energies (18 atoms, 96 k-points, bands at 90 k-points): 38 s on 16 vCPUs (AMD EPYC).", "Together these used 5.4 vCPU-hours."]}}